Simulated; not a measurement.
{"formula": "Rb4U5O16Cl2", "space_group": "P2_1/c", "property": "electric field gradients and quadrupole couplings", "method": {"name": "r²SCAN", "program": "dft", "known_error": "In our tests on 74 crystals, 83 quadrupole couplings of various elements lay typically 10% from the measured ones, and within 25% four times in five, though small ones can be far off."}, "notes": ["The gradients are for atoms at rest. Vzz is the tensor's principal value of largest size. A coupling is the size of eQVzz/h, for the isotope's tabulated quadrupole moment Q (Stone, IAEA, INDC(NDS)-0833, 2021). A site's number counts its element's sites in the structure's order. The gradients are calculated with harder PAW data than usual, which can change the gradients at elements other than U by about a tenth.", "Spin–orbit coupling is left out, which can move the gradients at and beside U. In our tests it moved some heavy elements' by next to nothing, and Bi's in Bi₂Se₃ by over half.", "The remaining notes are on the crystal's structure and ground state.", "Where empty 5f levels set the gap, that in r²SCAN can be far narrower than a hybrid functional's, and we haven't tested it against measurement.", "With spin–orbit coupling a gap in r²SCAN is usually too narrow, so it needn't be nearer the real one than the gap without."], "caution": "Some of these results are doubtful; see the notes after them.", "values": {"sites": {"Rb1": {"Vzz_1e21_V_per_m2": -3.62, "asymmetry": 0.9, "isotope": "87Rb", "quadrupole_coupling_size_MHz": 11.7, "highest_NQR_line_MHz": 6.59}, "Rb2": {"Vzz_1e21_V_per_m2": -4.71, "asymmetry": 0.31, "isotope": "87Rb", "quadrupole_coupling_size_MHz": 15.2, "highest_NQR_line_MHz": 7.73}, "U1": {"Vzz_1e21_V_per_m2": -49.4, "asymmetry": 0.54, "Vzz_axis": "along b (towards a neighbouring O)"}, "U2": {"Vzz_1e21_V_per_m2": -73.4, "asymmetry": 0.69, "Vzz_axis": "at 86° to its shortest bond (to O)"}, "U3": {"Vzz_1e21_V_per_m2": 75.5, "asymmetry": 0.82, "Vzz_axis": "towards a neighbouring O"}, "O1": {"Vzz_1e21_V_per_m2": -2.2, "asymmetry": 0.99, "isotope": "17O", "quadrupole_coupling_size_MHz": 1.36, "highest_NQR_line_MHz": 0.361}, "O2": {"Vzz_1e21_V_per_m2": 1.44, "asymmetry": 0.7, "isotope": "17O", "quadrupole_coupling_size_MHz": 0.893, "highest_NQR_line_MHz": 0.248}, "O3": {"Vzz_1e21_V_per_m2": 1.92, "asymmetry": 0.26, "isotope": "17O", "quadrupole_coupling_size_MHz": 1.19, "highest_NQR_line_MHz": 0.352}, "O4": {"Vzz_1e21_V_per_m2": 1.54, "asymmetry": 0.59, "isotope": "17O", "quadrupole_coupling_size_MHz": 0.95, "highest_NQR_line_MHz": 0.269}, "O5": {"Vzz_1e21_V_per_m2": -4.3, "asymmetry": 0.17, "isotope": "17O", "quadrupole_coupling_size_MHz": 2.66, "highest_NQR_line_MHz": 0.794}, "O6": {"Vzz_1e21_V_per_m2": 1.58, "asymmetry": 0.58, "isotope": "17O", "quadrupole_coupling_size_MHz": 0.976, "highest_NQR_line_MHz": 0.277}, "O7": {"Vzz_1e21_V_per_m2": -3.75, "asymmetry": 0.25, "isotope": "17O", "quadrupole_coupling_size_MHz": 2.32, "highest_NQR_line_MHz": 0.687}, "O8": {"Vzz_1e21_V_per_m2": 1.67, "asymmetry": 0.56, "isotope": "17O", "quadrupole_coupling_size_MHz": 1.03, "highest_NQR_line_MHz": 0.293}, "Cl": {"Vzz_1e21_V_per_m2": 4.92, "asymmetry": 0.23, "isotope": "35Cl", "quadrupole_coupling_size_MHz": 9.71, "highest_NQR_line_MHz": 4.9}}}, "structure": {"cell": {"a": 10.298, "b": 7.018, "c": 15.75, "beta": 115.87}, "sites": [["Rb", "4e", 0.11, 0.1296, 0.3], ["Rb", "4e", 0.4776, 0.7375, 0.9837], ["U", "2a", 0, 0, 0], ["U", "4e", 0.1949, 0.0298, 0.5963], ["U", "4e", 0.4324, 0.5144, 0.7217], ["O", "4e", 0.013, 0.7031, 0.0181], ["O", "4e", 0.1177, 0.0542, 0.6799], ["O", "4e", 0.169, 0.0434, 0.1118], ["O", "4e", 0.26, 0.0196, 0.5048], ["O", "4e", 0.359, 0.6739, 0.1854], ["O", "4e", 0.3757, 0.001, 0.3173], ["O", "4e", 0.3848, 0.2005, 0.6856], ["O", "4e", 0.488, 0.5242, 0.6267], ["Cl", "4e", 0.1658, 0.5323, 0.4063]], "relaxed_in": "r²SCAN", "starting_structure": "a measured one from the Crystallography Open Database"}, "ground_state": {"method": "r²SCAN", "program": "dft", "energy_above_hull_meV_per_atom": 0, "magnetic_order": "none"}, "notes_on_the_results": {"notes": ["Where the asymmetry is near 1, Vzz's sign and axis say little.", "The remaining notes are on the crystal's structure and ground state.", "The ground state's band edges weren't searched for again with spin–orbit coupling, so its gap with that may be too wide."]}, "run_times": {"this_property": ["r²SCAN single point with electric field gradients (54 atoms, 50 k-points, 800 eV cutoff): 6.3 min on 16 vCPUs (AMD EPYC)."]}}